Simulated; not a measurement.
{"formula": "SrGeO3", "space_group": "Pm-3m", "property": "relaxed structure and ground state", "method": {"name": "r²SCAN0", "program": "dft", "in_general": "The crystal is relaxed with density functional theory in a plane-wave PAW code, using r²SCAN0, a hybrid of r²SCAN with a quarter of exact exchange, with spin. DFT starts from a learned potential's guess (PET-MAD or PET-OMat) where that lies near the starting structure, and from the starting structure too where the guess goes far. A few collinear magnetic orders are tried wherever a moment survives, and the relaxation keeps the starting symmetry unless such an order lowers it. All this is at 0 K, for perfectly ordered crystals, without zero-point energy, spin–orbit coupling, a Hubbard U or long-range dispersion forces. Here r²SCAN relaxes each crystal first and searches its magnetic orders. r²SCAN0 then relaxes it again on a coarser k-mesh, and its energy is corrected to the usual mesh by the change that r²SCAN shows between the two. In HSE06, where we tested it, that leaves an error of about 2 meV per atom in an insulator, and up to 20 in a metal. Where both functionals give a crystal no moments and a gap of over 0.15 eV, and r²SCAN shows that the coarser mesh displaces its structure, that is corrected in the same way."}, "structure": {"cell": {"a": 3.772}, "sites": [["Sr", "1a", 0, 0, 0], ["Ge", "1b", 0.5, 0.5, 0.5], ["O", "3c", 0, 0.5, 0.5]], "relaxed_in": "r²SCAN0", "starting_structure": "a measured one from the Crystallography Open Database", "before_relaxation": {"space_group": "Pm-3m", "cell": {"a": 3.797}, "sites": [["Sr", "1a", 0, 0, 0], ["Ge", "1b", 0.5, 0.5, 0.5], ["O", "3c", 0, 0.5, 0.5]]}}, "values": {"volume_Å3_per_atom": 10.73, "density_g_per_cm3": 6.44, "formation_energy_eV_per_atom": -2.466, "band_gap_eV": 3.58, "least_direct_gap_eV": 4.3, "magnetic_order": "none"}, "measured": ["Measured at 298 K: a = 3.797 Å (Nakatsuka et al., Journal of Mineralogical and Petrological Sciences 113, 280, 2018; COD 1551299). That crystal was made under high pressure. The relaxed volume is 2.0% smaller."], "notes_on_the_results": {"notes": ["Relaxed SrGeO₃: space group Pm-3m, 5 atoms in the primitive cell, 10.73 Å³ per atom, 6.44 g/cm³", "Neighbours: Sr has 12 O at 2.67 Å [SrO₁₂ cuboctahedron]. Ge has 6 O at 1.89 Å [GeO₆ octahedron]. O has 2 Ge at 1.89 Å (180° apart) and 4 Sr at 2.67 Å. The shortest Sr–Ge distance is 3.27 Å, Sr–Sr 3.77 Å and Ge–Ge 3.77 Å.", "Formation energy: −2.466 eV per atom, from fcc Sr (space group Fm-3m, ferromagnetic in the lowest state that our search found in r²SCAN0, unlike the real metal), Ge (space group Fd-3m) and O₂ molecules.", "Magnetism: no moments.", "r²SCAN had relaxed the crystal to 11.00 Å³ per atom.", "Band gap (r²SCAN0): 3.58 eV, indirect, from R to Γ. The least direct gap is 4.30 eV, at Γ. On this structure r²SCAN's gap is 1.28 eV, and its least direct gap is 2.05 eV."]}, "run_times": {"this_calculation": ["The learned potential PET-MAD, first guess at the structure, which DFT may not use (5 atoms): 11 s on 4 vCPUs (Intel Xeon).", "r²SCAN single point, 4 runs (5 atoms): from 4 s (256 k-points, spin-polarised) to 9 s (686 k-points) on 4 vCPUs, summing to 21 s.", "r²SCAN relaxation (5 atoms, 500 k-points, 6 steps): 5 s on 4 vCPUs (Intel Xeon 6975P-C).", "r²SCAN0 relaxation (5 atoms, 128 k-points, 5 steps): 14 s on 16 vCPUs (AMD EPYC).", "r²SCAN single point with band energies, 2 runs (5 atoms, 256 k-points): 3 s (bands at 16 k-points) and 5 s (bands at 72 k-points) on 4 vCPUs (AMD EPYC).", "r²SCAN0 single point (5 atoms, 256 k-points): 4 s on 16 vCPUs (AMD EPYC).", "Together these used 7.8 vCPU-minutes."]}}